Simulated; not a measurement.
{"subject": "A step of wet etching: the Si–F bond of SiH₂(SiH₃)–F, attacked in water by water, with 3 further water molecules", "context": "The cluster is a free molecule that stands for one site of silicon after a halogen's etch, with no lattice to hold it. The etchant is met in rinses and every aqueous bath. Clusters and etchants are crossed systematically, so this needn't be a workable etch, and one step's rate isn't a film's etch rate.", "cluster_smiles": "[SiH3][SiH2:1][F:2]", "etchant_smiles": "[OH2:3]", "numbered_atoms": "1 is the centre, 2 leaves it, and 3 or an atom like it attacks. Protons on N, O, S and halogens are free to move, so the names are of the starting forms.", "total_charge": 0, "method": {"search": "A learned potential (OrbMol-v2), with a correction for the solvent that we fitted to DFT, searched at random for the complexes, intermediates and saddles, with protons passing directly or by way of the other molecules. It kept only paths on which the named etchant breaks the named bond, though a water may bind the centre too, and which leave the cluster's other bonds whole. So an attack by another of the molecules, on another bond or on a capping group may be faster. Most of that search ran on a quicker network that we taught to copy the potential, which then refined the lowest. All structures are closed shells, so no path by way of radicals, or of the solid's own electrons and holes, was searched.", "structures_and_vibrations": "B3LYP-D4 in PySCF, in a C-PCM continuum of water with SMD's radii (but at least 2 Å for metals), then converged the lowest candidates, followed each saddle downhill to both its ends by relaxations in short steps, and gave the vibrations, by differences of its forces. Its basis is def2-SVP on H to F, and def2-TZVP on heavier atoms without the main groups' f functions, with diffuse functions on N, chalcogens and halogens. Every structure, vibration and energy here is from DFT or beyond. ", "energies": "Final energies are single points by PySCF, in the def2-TZVPD basis with density fitting, in SMD's continuum of water at 25 °C, with SMD18's radii for Br and I and at least 2 Å for each metal. Elements past Kr have def2's scalar-relativistic core potentials, and there is no other relativity, no spin–orbit coupling and no counterpoise correction. The second continuum is C-PCM, with 1.2 times the van der Waals radii (1.32 Å for H, and at least 2.4 Å for metals) and no surface tensions. The values in a vacuum are on the same structures. There most ions with two or more negative charges don't bind their last electrons, which only the basis holds in. CCSD(T) is a composite estimate of its basis limit in a vacuum, with ωB97M-V's solvation energy added: Hartree–Fock in quadruple zeta, MP2's correlation extrapolated from triple and quadruple zeta (both by PySCF), and Psi4's DLPNO-CCSD(T) less its local MP2 in triple zeta, with its normal cut-offs, but for a tight one on pairs and looser ones on triples. The bases are jun-cc-pV(n+d)Z for H, B to F and Al to Cl, cc-pwCVnZ for the d block, and aug-cc-pwCVnZ less its highest diffuse shell for the heavier p block, with core potentials from Cu on. The d block's outer cores and the heavier p block's d shells are correlated, and other cores are frozen. On 14 small reactions of ours, the local approximation was 0.014 eV (0.6% of their mean size) from canonical CCSD(T) on average, and at most 0.04 eV (3%), and bound every complex a little too weakly.", "charges_and_bond_orders": "Charges, Wiberg's bond orders (both in intrinsic atomic orbitals) and frontier levels are ωB97M-V's in SMD. Atoms are numbered by their lines in that point's own structure, and angles are in degrees.", "free_energies": "A free energy adds to each method's energy the zero-point and thermal terms of a rigid rotor and harmonic oscillator, with Grimme's free-rotor entropy for soft modes, at 1 mol/L. Each state is the lowest arrangement that was found for it, with no symmetry number or entropy of conformers, so values are for one bond. Changes of conformer and of hydrogen bonds, the moves of protons away from an intermediate's centre or within the reactants' and products' complexes, and a metal's uptake of water are all taken to be fast.", "barriers_and_rates": "The barrier is the largest rise in free energy along the path, from the separate reactants, their complex, or any intermediate that is reached before that rise's top. B3LYP-D4, with estimated thermal terms, judges which minima off the path are so reached. But where such a minimum seemed deep enough to raise the barrier, and its way in lay within about 30 kJ/mol of that top, ωB97M-V at 25 °C settles it for all methods. Every method's barrier is along the path that is lowest by ωB97M-V, which needn't be its own lowest. Rates are Eyring's, with no tunnelling or recrossing. The continuum is that of pure water at 25 °C at every temperature, which is a rough stand-in for a hot or concentrated bath, and its own entropy is counted in the energy. Bringing molecules together costs a gas's entropy here, so a barrier from the separate reactants probably grows too fast with temperature, by roughly 15 kJ/mol in 100 K, and these rates give no reliable activation energy."}, "known_errors": "These calculations missed their check against measurements, in every method. On 31 measured rates of molecules in water, ωB97M-V's barriers are 13 kJ/mol (17%) off on average, which is over a hundredfold in rate. It orders 49 of 53 clearly different pairs of molecules' rates rightly, but its differences are about as far off as the measured ones are large. Against 19 etch rates of Si, Ge and their compounds, each taken as one site's barrier, it's 27 kJ/mol (30%) off, and orders only 16 of 21 clear pairs rightly, so it doesn't predict selectivities. Its 22 activation energies are 30 kJ/mol (51%) too low on average. No molecule tested an oxidation, fluoride's attack on Si, or any bond of Si or Ge but Si–O, and nothing tested HfO₂, ZrO₂, a low-k film or any III–V compound but AlN. In our own tests, three new searches in place of the one, with an earlier and less thorough way of following them up, moved 102 barriers by 4 kJ/mol (6%) on average, 13 of them by over 10, and by at most 26. Converging and vibrating the structures again in a triple-zeta basis on every atom moved 21 smaller cases' barriers by 1.2 kJ/mol (1.4%) on average, and by at most 4. The forces leave out the grid's response. Adding it, on a finer grid, moved 34 structures' free energies by 0.3 kJ/mol on average (0.4% of a typical barrier), and by at most 3.", "separate_reactants": {"about": "The zero of every level is the cluster alone at 1 mol/L, and the etchant together with its waters at 13.8 mol/L, which is pure water's 55.3 shared among such clusters, each in the continuum.", "cluster": {"centre": "Si2", "centre's_charge": 0.93, "centre's_neighbours": [{"atoms": "Si2–F1", "group": "F, which leaves", "length_ang": 1.64, "bond_order": 0.6, "charge": -0.6, "hydrogen_bonds_accepted": 0}, {"atoms": "Si2–Si3", "group": "SiH₃", "length_ang": 2.348, "bond_order": 0.98, "charge": 0.37, "angle_from_the_leaving_atom": 109}, {"atoms": "Si2–H4", "group": "H", "length_ang": 1.483, "bond_order": 0.92, "charge": -0.16, "angle_from_the_leaving_atom": 106}, {"atoms": "Si2–H5", "group": "H", "length_ang": 1.483, "bond_order": 0.92, "charge": -0.16, "angle_from_the_leaving_atom": 106}], "highest_filled_eV": -10.294, "lowest_empty_eV": 0.876}, "etchant_with_its_waters": {"molecules": "4 H₂O", "highest_filled_eV": -11.552}}, "mechanism": "associative: the centre takes a new group, and the bond breaks afterwards", "lowest_path_found": [{"point": "the reactants' complex", "molecules": "Si₂H₅F + 4 H₂O", "free_energy_at_25_C_kJ_per_mol": {"ωB97M-V": 18.0, "PBE0-D3(BJ)": 19.5, "r²SCAN-D4": 18.7, "LC-ωPBE-D3(BJ)": 18.9, "CCSD(T)": 23.5, "ωB97M-V in C-PCM": 19.1}, "energy_without_thermal_terms_by_ωB97M-V_kJ_per_mol": -26.1, "centre": "Si2", "centre's_charge": 0.9, "centre's_neighbours": [{"atoms": "Si2–F3", "group": "F, which leaves", "length_ang": 1.666, "bond_order": 0.55, "charge": -0.62, "hydrogen_bonds_accepted": 0}, {"atoms": "Si2–Si1", "group": "SiH₃", "length_ang": 2.346, "bond_order": 0.98, "charge": 0.36, "angle_from_the_leaving_atom": 105}, {"atoms": "Si2–H11", "group": "H", "length_ang": 1.478, "bond_order": 0.92, "charge": -0.16, "angle_from_the_leaving_atom": 102}, {"atoms": "Si2–H12", "group": "H", "length_ang": 1.478, "bond_order": 0.92, "charge": -0.17, "angle_from_the_leaving_atom": 102}]}, {"point": "held point 1", "what": "No lower saddle was found for this part, in which Si2–O4 forms. In its place this is the structure relaxed with Si2–O4 held apart, from which DFT falls to the bonded side when it's let go.", "force_left_on_that_bond_eV_per_ang": 0.11, "free_energy_at_25_C_kJ_per_mol": {"ωB97M-V": 22.5, "PBE0-D3(BJ)": 24.7, "r²SCAN-D4": 24.1, "LC-ωPBE-D3(BJ)": 23.0, "CCSD(T)": 24.6, "ωB97M-V in C-PCM": 28.1}, "energy_without_thermal_terms_by_ωB97M-V_kJ_per_mol": -13.7, "centre": "Si2", "centre's_charge": 0.91, "centre's_neighbours": [{"atoms": "Si2–F3", "group": "F, which leaves", "length_ang": 1.645, "bond_order": 0.59, "charge": -0.6, "hydrogen_bonds_accepted": 0}, {"atoms": "Si2–Si1", "group": "SiH₃", "length_ang": 2.354, "bond_order": 0.98, "charge": 0.37, "angle_from_the_leaving_atom": 108}, {"atoms": "Si2–O4", "group": "OH₂", "length_ang": 3.366, "bond_order": 0.03, "charge": -0.84, "hydrogen_bonds_accepted": 0, "angle_from_the_leaving_atom": 177}, {"atoms": "Si2–H11", "group": "H", "length_ang": 1.481, "bond_order": 0.92, "charge": -0.16, "angle_from_the_leaving_atom": 105}, {"atoms": "Si2–H12", "group": "H", "length_ang": 1.482, "bond_order": 0.92, "charge": -0.16, "angle_from_the_leaving_atom": 105}]}, {"point": "intermediate 1", "what": "an adduct", "molecules": "Si₂H₇OF + 3 H₂O", "free_energy_at_25_C_kJ_per_mol": {"ωB97M-V": 15.8, "PBE0-D3(BJ)": 18.0, "r²SCAN-D4": 18.1, "LC-ωPBE-D3(BJ)": 16.5, "CCSD(T)": 23.0, "ωB97M-V in C-PCM": 18.9}, "energy_without_thermal_terms_by_ωB97M-V_kJ_per_mol": -28.8, "centre": "Si2", "centre's_charge": 0.9, "centre's_neighbours": [{"atoms": "Si2–F3", "group": "F, which leaves", "length_ang": 1.695, "bond_order": 0.5, "charge": -0.65, "hydrogen_bonds_accepted": 0}, {"atoms": "Si2–Si1", "group": "SiH₃", "length_ang": 2.349, "bond_order": 0.97, "charge": 0.34, "angle_from_the_leaving_atom": 100}, {"atoms": "Si2–O5", "group": "OH₂", "length_ang": 2.249, "bond_order": 0.23, "charge": -0.75, "hydrogen_bonds_accepted": 0, "angle_from_the_leaving_atom": 175}, {"atoms": "Si2–H11", "group": "H", "length_ang": 1.478, "bond_order": 0.92, "charge": -0.17, "angle_from_the_leaving_atom": 98}, {"atoms": "Si2–H12", "group": "H", "length_ang": 1.478, "bond_order": 0.92, "charge": -0.17, "angle_from_the_leaving_atom": 98}]}, {"point": "saddle 1", "what": "Between the two ends of its descents, H13 moves from O4 to O5 and H14 moves from O7 to O4.", "unstable_mode_per_cm": "428i", "that_mode_mostly_changes": ["O4–H13", "O5–H13"], "free_energy_at_25_C_kJ_per_mol": {"ωB97M-V": 62.1, "PBE0-D3(BJ)": 57.1, "r²SCAN-D4": 50.2, "LC-ωPBE-D3(BJ)": 57.0, "CCSD(T)": 81.0, "ωB97M-V in C-PCM": 71.8}, "energy_without_thermal_terms_by_ωB97M-V_kJ_per_mol": 16.7, "note": "By ωB97M-V, with the thermal terms, it lies under a neighbouring minimum, and so is no barrier from that side.", "centre": "Si2", "centre's_charge": 0.91, "centre's_neighbours": [{"atoms": "Si2–F3", "group": "F, which leaves", "length_ang": 1.862, "bond_order": 0.35, "charge": -0.67, "hydrogen_bonds_accepted": 1}, {"atoms": "Si2–Si1", "group": "SiH₃", "length_ang": 2.363, "bond_order": 0.94, "charge": 0.29, "angle_from_the_leaving_atom": 86}, {"atoms": "Si2–O7", "group": "OH", "length_ang": 1.824, "bond_order": 0.5, "charge": -0.9, "hydrogen_bonds_accepted": 1, "angle_from_the_leaving_atom": 172}, {"atoms": "Si2–H11", "group": "H", "length_ang": 1.485, "bond_order": 0.9, "charge": -0.2, "angle_from_the_leaving_atom": 86}, {"atoms": "Si2–H12", "group": "H", "length_ang": 1.487, "bond_order": 0.91, "charge": -0.18, "angle_from_the_leaving_atom": 90}], "other_changing_bonds": [{"atoms": "O4–H13", "length_ang": 1.268, "bond_order": 0.37}, {"atoms": "O4–H14", "length_ang": 1.029, "bond_order": 0.65}, {"atoms": "O5–H13", "length_ang": 1.159, "bond_order": 0.47}, {"atoms": "O7–H14", "length_ang": 1.55, "bond_order": 0.19}]}, {"point": "intermediate 2", "what": "an adduct", "molecules": "Si₂H₆OF⁻ + H₃O⁺ + 2 H₂O", "free_energy_at_25_C_kJ_per_mol": {"ωB97M-V": 66.5, "PBE0-D3(BJ)": 59.0, "r²SCAN-D4": 53.5, "LC-ωPBE-D3(BJ)": 62.0, "CCSD(T)": 82.1, "ωB97M-V in C-PCM": 75.9}, "energy_without_thermal_terms_by_ωB97M-V_kJ_per_mol": 18.7, "centre": "Si2", "centre's_charge": 0.93, "centre's_neighbours": [{"atoms": "Si2–F3", "group": "F, which leaves", "length_ang": 1.774, "bond_order": 0.42, "charge": -0.69, "hydrogen_bonds_accepted": 0}, {"atoms": "Si2–Si1", "group": "SiH₃", "length_ang": 2.358, "bond_order": 0.94, "charge": 0.3, "angle_from_the_leaving_atom": 93}, {"atoms": "Si2–O7", "group": "OH", "length_ang": 1.889, "bond_order": 0.44, "charge": -0.85, "hydrogen_bonds_accepted": 2, "angle_from_the_leaving_atom": 176}, {"atoms": "Si2–H11", "group": "H", "length_ang": 1.491, "bond_order": 0.9, "charge": -0.2, "angle_from_the_leaving_atom": 91}, {"atoms": "Si2–H12", "group": "H", "length_ang": 1.489, "bond_order": 0.9, "charge": -0.2, "angle_from_the_leaving_atom": 90}]}, {"point": "saddle 2", "what": "Between the two ends of its descents, Si2–F3 breaks, H16 moves from O5 to O6 and H18 moves from O6 to F3.", "unstable_mode_per_cm": "564i", "that_mode_mostly_changes": ["O6–H16", "O5–H16"], "free_energy_at_25_C_kJ_per_mol": {"ωB97M-V": 64.5, "PBE0-D3(BJ)": 60.1, "r²SCAN-D4": 53.1, "LC-ωPBE-D3(BJ)": 59.5, "CCSD(T)": 83.5, "ωB97M-V in C-PCM": 74.4}, "energy_without_thermal_terms_by_ωB97M-V_kJ_per_mol": 20.2, "note": "By ωB97M-V, with the thermal terms, it lies under a neighbouring minimum, and so is no barrier from that side.", "centre": "Si2", "centre's_charge": 0.89, "centre's_neighbours": [{"atoms": "Si2–F3", "group": "F, which leaves", "length_ang": 1.97, "bond_order": 0.29, "charge": -0.66, "hydrogen_bonds_accepted": 1}, {"atoms": "Si2–Si1", "group": "SiH₃", "length_ang": 2.356, "bond_order": 0.95, "charge": 0.31, "angle_from_the_leaving_atom": 82}, {"atoms": "Si2–O7", "group": "OH", "length_ang": 1.78, "bond_order": 0.55, "charge": -0.92, "hydrogen_bonds_accepted": 1, "angle_from_the_leaving_atom": 172}, {"atoms": "Si2–H11", "group": "H", "length_ang": 1.482, "bond_order": 0.9, "charge": -0.19, "angle_from_the_leaving_atom": 83}, {"atoms": "Si2–H12", "group": "H", "length_ang": 1.486, "bond_order": 0.91, "charge": -0.18, "angle_from_the_leaving_atom": 87}], "other_changing_bonds": [{"atoms": "F3–H18", "length_ang": 1.509, "bond_order": 0.16}, {"atoms": "O5–H16", "length_ang": 1.2, "bond_order": 0.43}, {"atoms": "O6–H16", "length_ang": 1.222, "bond_order": 0.41}]}, {"point": "the products' complex", "molecules": "Si₂H₆O + HF + 3 H₂O", "free_energy_at_25_C_kJ_per_mol": {"ωB97M-V": 32.1, "PBE0-D3(BJ)": 21.8, "r²SCAN-D4": 22.8, "LC-ωPBE-D3(BJ)": 26.5, "CCSD(T)": 36.7, "ωB97M-V in C-PCM": 34.2}, "energy_without_thermal_terms_by_ωB97M-V_kJ_per_mol": -9.0, "centre": "Si2", "centre's_charge": 0.86, "centre's_neighbours": [{"atoms": "Si2–F3", "group": "FH, which leaves", "length_ang": 4.96, "bond_order": 0, "charge": -0.57, "hydrogen_bonds_accepted": 1}, {"atoms": "Si2–Si1", "group": "SiH₃", "length_ang": 2.353, "bond_order": 0.96, "charge": 0.34}, {"atoms": "Si2–O4", "group": "OH", "length_ang": 1.665, "bond_order": 0.75, "charge": -0.9, "hydrogen_bonds_accepted": 1}, {"atoms": "Si2–H11", "group": "H", "length_ang": 1.484, "bond_order": 0.93, "charge": -0.15}, {"atoms": "Si2–H12", "group": "H", "length_ang": 1.489, "bond_order": 0.91, "charge": -0.17}], "imaginary_modes_counted_as_real_per_cm": ["17i"]}], "barrier": {"at_25_C_kJ_per_mol": {"ωB97M-V": 66.5, "PBE0-D3(BJ)": 60.1, "r²SCAN-D4": 53.5, "LC-ωPBE-D3(BJ)": 62.0, "CCSD(T)": 83.5, "ωB97M-V in C-PCM": 75.9}, "range_over_the_methods_kJ_per_mol": 30.0, "that_range_as_percent_of_ωB97M-V's_barrier": 45, "by_ωB97M-V_it_runs": "from the separate reactants to intermediate 2", "its_parts_by_ωB97M-V_kJ_per_mol": {"energy_in_a_vacuum": 82.6, "the_continuum": -63.9, "zero_point_energy": 5.2, "thermal_enthalpy": -2.5, "minus_T_times_entropy": 45.1}, "the_same_rise_by_the_structures'_B3LYP-D4_kJ_per_mol": 67.8}, "rates": [{"celsius": 25, "barrier_by_ωB97M-V_kJ_per_mol": 66.5, "log10_of_the_rate_per_second_in_pure_water": {"ωB97M-V": 1.1, "PBE0-D3(BJ)": 2.3, "r²SCAN-D4": 3.4, "LC-ωPBE-D3(BJ)": 1.9, "CCSD(T)": -1.8, "ωB97M-V in C-PCM": -0.5}}, {"celsius": 80, "barrier_by_ωB97M-V_kJ_per_mol": 75.4, "log10_of_the_rate_per_second_in_pure_water": {"ωB97M-V": 1.7, "PBE0-D3(BJ)": 2.6, "r²SCAN-D4": 3.6, "LC-ωPBE-D3(BJ)": 2.4, "CCSD(T)": -0.8, "ωB97M-V in C-PCM": 0.3}}, {"celsius": 160, "barrier_by_ωB97M-V_kJ_per_mol": 88.5, "log10_of_the_rate_per_second_in_pure_water": {"ωB97M-V": 2.3, "PBE0-D3(BJ)": 3.0, "r²SCAN-D4": 3.8, "LC-ωPBE-D3(BJ)": 2.8, "CCSD(T)": 0.2, "ωB97M-V in C-PCM": 1.2}}], "net_reaction": {"about": "That bond's reaction with the neutral reagent, between separate molecules in the continuum with no explicit water, each at 1 mol/L but for water, which is pure. Against eight measured equilibria, ωB97M-V's net reactions are 28 kJ/mol (109%) too favourable for the four in which HF replaces a borate's OH, and 6 (47%) off on average for the rest. Against the NBS tables (Wagman et al., J. Phys. Chem. Ref. Data 11, Suppl. 2, 1982), ωB97M-V in SMD hydrates a lone HF 14 kJ/mol (43%) too weakly, and a water 4 kJ/mol (16%) too strongly, which by itself makes the side with HF too high.", "smiles": "F[SiH2][SiH3] + O >> F + O[SiH2][SiH3]", "free_energy_at_25_C_kJ_per_mol": {"ωB97M-V": 32.1, "PBE0-D3(BJ)": 30.2, "r²SCAN-D4": 33.4, "LC-ωPBE-D3(BJ)": 30.9, "CCSD(T)": 31.8, "ωB97M-V in C-PCM": 29.2}, "energy_without_thermal_terms_by_ωB97M-V_kJ_per_mol": 41.1}, "other_saddles_or_held_points": {"about": "These are the structures' own B3LYP-D4 energies, with no thermal terms, above the reactants' complex. None is on the paths above.", "list": [{"between": ["the reactants' complex", "intermediate 2"], "is_a_saddle": true, "energy_kJ_per_mol": 43.7, "changing_bonds_ang": ["Si–O 1.89", "O–H 1.14", "O–H 1.29", "O–H 1.03", "O–H 1.56"]}, {"between": ["the products' complex", "intermediate 1"], "is_a_saddle": true, "energy_kJ_per_mol": 61.2, "changing_bonds_ang": ["Si–F 1.97", "F–H 1.47", "O–H 1.22", "O–H 1.02", "O–H 1.55", "O–H 1.20", "O–H 1.02"]}]}, "starts_in_the_search": 10476, "series": ["Si–F, with H or SiH₃ on the centre, in which what changes is the number of SiH₃ groups on the centre", "SiH₂(SiH₃)–F with each etchant"], "structures_ang": {"the separate cluster": ["F 0.768 0.328 -2.106", "Si 0.997 -0.154 -0.556", "Si -1.007 0.138 0.632", "H 2.106 0.674 -0.023", "H 1.417 -1.574 -0.622", "H -2.090 -0.667 0.011", "H -0.794 -0.316 2.031", "H -1.397 1.571 0.634"], "the reactants' complex": ["Si 0.166 -2.196 1.901", "Si -1.213 -1.702 0.069", "F -2.655 -2.463 0.410", "O -0.082 3.217 -0.751", "O -0.148 1.142 -2.566", "O 0.906 -0.479 -0.587", "O 1.397 1.664 0.961", "H 0.559 -0.946 2.602", "H 1.400 -2.893 1.451", "H -0.535 -3.075 2.877", "H -0.837 -2.324 -1.218", "H -1.633 -0.291 -0.056", "H -0.200 2.522 -1.445", "H -0.978 3.418 -0.438", "H 0.232 0.477 -1.946", "H -1.035 0.812 -2.774", "H 1.708 -0.993 -0.764", "H 1.174 0.261 0.024", "H 0.939 1.556 1.809", "H 0.837 2.294 0.439"], "held point 1": ["Si 2.065 -1.798 -1.093", "Si 0.511 -1.787 0.676", "F 0.999 -2.889 1.795", "O -0.490 0.325 -1.747", "O -0.941 2.271 1.503", "O -2.615 0.493 0.149", "O 1.086 2.201 -0.364", "H 1.441 -2.314 -2.338", "H 2.597 -0.434 -1.331", "H 3.198 -2.691 -0.729", "H 0.451 -0.494 1.394", "H -0.851 -2.210 0.276", "H -1.282 0.350 -1.173", "H 0.112 0.987 -1.341", "H -0.698 1.883 2.358", "H -1.570 1.628 1.103", "H -3.480 0.851 -0.107", "H -2.811 -0.350 0.588", "H 1.846 1.727 0.006", "H 0.432 2.251 0.376"], "intermediate 1": ["Si 0.644 0.831 -1.726", "Si 1.116 -1.469 -1.684", "F 1.771 -1.663 -3.236", "O 1.352 0.356 2.191", "O 0.269 -1.392 0.399", "O -1.070 1.648 2.086", "O -2.299 -0.381 0.592", "H 0.999 1.444 -3.036", "H -0.803 1.078 -1.485", "H 1.409 1.545 -0.668", "H -0.012 -2.415 -1.819", "H 2.287 -1.926 -0.906", "H 2.028 0.897 1.755", "H 0.536 0.917 2.188", "H 0.742 -0.804 1.044", "H -0.676 -1.118 0.455", "H -1.569 0.996 1.543", "H -1.056 2.457 1.553", "H -3.006 -0.889 1.022", "H -2.663 -0.112 -0.266"], "saddle 1": ["Si -1.380 -0.615 1.426", "Si 0.407 0.927 1.338", "F -0.873 2.200 0.886", "O 1.627 -1.592 -0.714", "O 0.358 -0.387 -2.393", "O -1.193 1.588 -1.713", "O 1.710 -0.335 1.532", "H -1.016 -1.893 2.106", "H -1.846 -0.990 0.059", "H -2.572 -0.069 2.138", "H 1.096 1.337 0.088", "H 0.718 1.674 2.586", "H 0.949 -0.935 -1.560", "H 1.695 -1.140 0.208", "H -0.239 0.375 -2.067", "H 0.990 -0.002 -3.025", "H -2.122 1.348 -1.857", "H -1.141 1.882 -0.771", "H 1.625 -0.917 2.302", "H 1.207 -2.456 -0.568"], "intermediate 2": ["Si -1.828 0.903 2.188", "Si 0.392 1.180 1.443", "F 1.002 1.430 3.090", "O 1.093 -2.128 -2.092", "O -0.994 -1.617 -0.832", "O 1.792 0.255 -1.984", "O -0.168 0.833 -0.327", "H -2.086 1.327 3.595", "H -2.791 1.652 1.326", "H -2.235 -0.532 2.097", "H 0.874 2.532 1.040", "H 1.278 -0.006 1.285", "H 0.176 -2.021 -1.565", "H 0.892 -2.391 -3.008", "H -1.078 -2.089 0.011", "H -0.759 -0.664 -0.594", "H 1.482 -1.134 -2.104", "H 1.074 0.566 -1.344", "H -0.753 1.512 -0.698", "H 2.638 0.394 -1.529"], "saddle 2": ["Si 0.478 -0.798 -1.764", "Si -1.415 0.282 -0.868", "F -1.827 -1.535 -0.226", "O 0.982 2.169 0.664", "O 1.195 -0.032 2.064", "O -0.586 -1.669 1.968", "O -0.954 1.964 -1.223", "H 1.306 -1.439 -0.704", "H 1.384 0.117 -2.520", "H 0.082 -1.885 -2.707", "H -1.558 0.625 0.567", "H -2.662 0.200 -1.672", "H 1.074 0.798 1.489", "H 1.835 2.377 0.252", "H 2.017 -0.454 1.762", "H 0.307 -0.835 1.979", "H -0.192 -2.552 2.067", "H -1.096 -1.670 1.087", "H 0.317 2.190 -0.078", "H -0.686 2.149 -2.136"], "the products' complex": ["Si 0.574 0.103 2.224", "Si 0.836 -1.843 0.928", "F 0.087 2.590 -1.167", "O 0.589 -1.535 -0.690", "O -2.022 1.610 -0.569", "O 1.855 0.579 -1.692", "O -1.948 -0.872 -1.511", "H 0.854 -0.195 3.655", "H -0.813 0.629 2.116", "H 1.514 1.163 1.771", "H -0.168 -2.869 1.303", "H 2.194 -2.413 1.148", "H 1.093 -0.765 -1.084", "H -1.058 -1.195 -1.228", "H -2.103 1.561 0.397", "H -0.818 2.169 -0.896", "H 1.272 1.345 -1.494", "H 2.681 0.761 -1.217", "H -2.038 0.659 -0.891", "H -2.582 -1.483 -1.105"]}, "run_times": ["search by a learned potential (OrbMol-v2) plus a model of solvation, 2 runs (12 to 20 atoms): 287 to 1,331 s each on 16 vCPUs (AMD EPYC).", "convergence of saddles, with the descents to their ends, by B3LYP-D4 in C-PCM water, in PySCF, 5 runs (20 atoms): 245 to 795 s each on 8 vCPUs (AMD EPYC, Intel Xeon).", "relaxation of the lowest candidates by B3LYP-D4 in C-PCM water, in PySCF, 4 runs (20 atoms): 223 to 384 s each on 8 vCPUs (AMD EPYC, Intel Xeon).", "vibrations by B3LYP-D4 in C-PCM water, in PySCF, 7 runs (20 atoms): 210 to 341 s each on 16 vCPUs (AMD EPYC, Intel Xeon).", "def2-TZVPD single points in PySCF, in four functionals in SMD water, and in ωB97M-V also in C-PCM and a vacuum, 13 runs (2 to 20 atoms): 11 to 350 s each on 4 vCPUs (AMD EPYC, Intel Xeon).", "search by a learned potential (OrbMol-v2) plus a model of solvation, 4 runs (2 to 9 atoms): 10 to 26 s each on 4 vCPUs (AMD EPYC).", "relaxation of the lowest candidates by B3LYP-D4 in C-PCM water, in PySCF, 5 runs (2 to 12 atoms): 12 to 133 s each on 4 vCPUs (AMD EPYC).", "vibrations by B3LYP-D4 in C-PCM water, in PySCF, 5 runs (2 to 12 atoms): 7 to 235 s each on 4 vCPUs (AMD EPYC, Intel Xeon)."]}